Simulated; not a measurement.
{"formula": "NiVTe2", "space_group": "Cmce", "property": "electric field gradients and quadrupole couplings", "method": {"name": "r²SCAN+rVV10", "program": "our DFT code", "known_error": "In our tests on 74 crystals, none a known magnet or with a U, 83 quadrupole couplings lay typically 10% from the measured ones, but small ones can be far off, and in four salts with nearly degenerate d orbitals Fe's Mössbauer splittings were mostly 1.6 to 3 times too large."}, "notes": ["The gradients are for atoms at rest. Vzz is the tensor's principal value of largest size. A coupling is the size of eQVzz/h, for the isotope's tabulated quadrupole moment Q (Stone, IAEA, INDC(NDS)-0833, 2021). A site's number counts its element's sites in the structure's order.", "Spin–orbit coupling is left out, which can move the gradients at and beside Te. In our tests it moved some heavy elements' by next to nothing, and Bi's in Bi₂Se₃ by over half.", "The gradient at Ni is less sure than the known error says. In our repeats of gradients over 0.3 × 10²¹ V/m² that passed our other checks, our DFT code's and VASP's sizes differed by over a quarter at 17 of 48 sites of Ni and 12 of 44 of Ir, against 4% of all others.", "The gradients are those of the magnetic state, whose order, uneven filling of the orbitals or slight distortion can give a site a gradient or an asymmetry that the structure's symmetry forbids. Where it makes a site's atoms differ, the largest is given. An NQR line leaves out the hyperfine field of that order, which would split it.", "The remaining notes are on the crystal's structure and ground state.", "r²SCAN+rVV10 can give a metal moments that are too large, or that the real one lacks, and can choose the wrong order."], "caution": "Some of these results are doubtful; see the notes after them.", "values": {"sites": {"Ni": {"Vzz_1e21_V_per_m2": -0.51, "asymmetry": 0.43, "isotope": "61Ni", "quadrupole_coupling_size_MHz": 1.98, "highest_NQR_line_MHz": 1.02}, "V": {"Vzz_1e21_V_per_m2": -2.36, "asymmetry": 0.33, "Vzz_axis": "at 61° to its shortest bond (to Ni)", "isotope": "51V", "quadrupole_coupling_size_MHz": 2.96, "highest_NQR_line_MHz": 0.628}, "Te1": {"Vzz_1e21_V_per_m2": 20.4, "asymmetry": 0.02}, "Te2": {"Vzz_1e21_V_per_m2": -15.3, "asymmetry": 0.69}}}, "structure": {"cell": {"a": 7.847, "b": 14.568, "c": 6.131}, "sites": [["Ni", "8f", 0, 0.0602, 0.1503], ["V", "8d", 0.2868, 0, 0], ["Te", "8e", 0.25, 0.157, 0.25], ["Te", "8f", 0, 0.1057, 0.7517]], "relaxed_in": "r²SCAN+rVV10", "starting_structure": "a calculated one from the Alexandria database"}, "ground_state": {"method": "r²SCAN+rVV10", "program": "our DFT code", "energy_above_hull_meV_per_atom": 13, "magnetic_order": "antiferromagnetic"}, "notes_on_the_results": {"notes": ["By Löwdin's projections, V's d orbitals hold 3.95 electrons, and dxy + dx²−y² − (dxz + dyz)/2 − dz² is −0.07, with z along the axis of Vzz. These counts move charge from anions to cations, so they compare only between sites with like neighbours, and to about 0.03 electron. A positive imbalance makes Vzz more positive, but uneven p orbitals, which aren't counted, often outweigh it.", "At Ni, Te1 and Te2, a coarser mesh of k-points may change the gradient by up to a quarter, or by 0.04 × 10²¹ V/m² where it is small.", "The remaining notes are on the crystal's structure and ground state.", "The crystal's relaxation began in space group P2_1/c with 16 atoms in the primitive cell, and ended within 0.03 Å of the higher symmetry of space group Cmce."]}, "run_times": {"this_property": ["Our DFT code, r²SCAN+rVV10 single point with electric field gradients, 2 runs (32 atoms, spin-polarised): 2.0 min (80 k-points) and 2.9 min (168 k-points) on 16 vCPUs (AMD EPYC).", "Our DFT code, r²SCAN+rVV10 single point (32 atoms, 128 k-points, spin-polarised): 3.6 min on 16 vCPUs (AMD EPYC).", "Together these used 2.3 vCPU-hours."]}}